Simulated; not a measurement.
{"formula": "SrNi(SeO4)2", "space_group": "R-3", "property": "dielectric response", "method": {"name": "r²SCAN+U (U = 2.4 eV on Ni) finite displacements for the vibrations and the Born charges, by forces and Berry phases, and HSE06 perturbation theory for the electronic permittivity, at 0 K, in its magnetic order", "program": "dft", "known_error": "In our tests of this method on magnetic insulators in which HSE06 gave a value, most of them with a U, the electronic permittivity was typically 5% from the measured one (12 crystals, whose mean errors reached 10%), and the static one typically 7% (15, many measured at room temperature, whose mean errors reached 21%)."}, "notes": ["Perturbation theory here doesn't take r²SCAN with spin, so the electronic permittivity is HSE06's, on the same structure.", "The indices and the reflectance, at normal incidence, hold well below the gap and above the vibrations, and the polarisability is by Clausius and Mossotti's relation. A single permittivity is a mean over directions, and the single index and the reflectance follow from the mean electronic permittivity. The principal indices are listed lowest first, and the birefringence is their spread.", "Tensors have x along a and y in the plane of a and b, and a Born tensor is that of the atom at its site's listed position, with a row for each direction of the field. An element's sites are numbered in the structure's order.", "The listed frequencies are harmonic, at Γ and transverse, with each degenerate set given once. Stability away from Γ wasn't calculated.", "The remaining notes are on the crystal's structure and ground state.", "In our tests on oxides of divalent Mn or Ni, the gap in r²SCAN with a U was mostly too narrow, by up to 1.8 eV.", "r²SCAN+U can choose the wrong magnetic order, or give one to a crystal that really has none."], "caution": "The crystal's structure or ground state is in some doubt; see the notes after the results.", "values": {"static_permittivity": 10.1, "electronic_permittivity": 3.14, "ionic_permittivity": 7.01, "refractive_index": 1.77, "principal_refractive_indices": [1.738, 1.787, 1.787], "birefringence": 0.049, "reflectance_below_the_gap": 0.077, "electronic_polarisability_Å3_per_formula_unit": 15.1, "static_permittivity_tensor": [[10.8, 0, 0], [0, 10.8, 0], [0, 0, 8.81]], "electronic_permittivity_tensor": [[3.19, 0, 0], [0, 3.19, 0], [0, 0, 3.02]], "born_charges_e": [{"site": "Sr", "mean": 2.58, "tensor": [[2.63, 0.08, 0], [-0.08, 2.63, 0], [0, 0, 2.46]]}, {"site": "Ni", "mean": 2.33, "tensor": [[2.33, -0.48, 0], [0.48, 2.33, 0], [0, 0, 2.34]]}, {"site": "Se", "mean": 3.48, "tensor": [[3.53, 0.31, 0], [-0.31, 3.53, 0], [0, 0, 3.37]]}, {"site": "O1", "mean": -1.47, "tensor": [[-1.26, -0.04, 0], [0.04, -1.26, 0], [0, 0, -1.88]]}, {"site": "O2", "mean": -1.49, "tensor": [[-1.23, 0.21, 0.05], [0.26, -1.94, 0.46], [0.02, 0.46, -1.3]]}], "infrared_active_frequencies_cm-1": [83, 103, 121, 211, 230, 300, 340, 406, 448, 827, 850, 855], "permittivity_that_each_adds": [3.15, 1.33, 0.47, 0.13, 0.6, 0.0, 0.15, 0.33, 0.43, 0.05, 0.3, 0.08], "other_optical_frequencies_cm-1": [132, 158, 202, 305, 371, 439, 445, 836, 848, 894], "highest_polar_longitudinal_frequency_cm-1": 914}, "structure": {"cell": {"a": 4.925, "c": 21.7}, "sites": [["Sr", "3a", 0, 0, 0], ["Ni", "3b", 0, 0, 0.5], ["Se", "6c", 0, 0, 0.244], ["O", "6c", 0, 0, 0.32], ["O", "18f", 0.0028, 0.3239, 0.2234]], "relaxed_in": "r²SCAN+U (U = 2.4 eV on Ni)", "starting_structure": "a calculated one from the Alexandria database"}, "ground_state": {"method": "r²SCAN+U", "program": "dft", "energy_above_hull_meV_per_atom": 48, "magnetic_order": "ferromagnetic", "kind_of_order_is_decided_in_this_method": false}, "notes_on_the_results": {"notes": ["Of the 7.01 that the ions add to the mean permittivity, 3.15 comes from the vibration at 83 cm⁻¹ (kinetic energy 73% Sr and 15% O), 1.33 from that at 103 cm⁻¹ (78% Sr, 11% O and 10% Se) and 0.60 from that at 230 cm⁻¹ (69% Ni and 22% O). The polar vibrations' mean frequency, weighted by what each adds and taken over inverse squares, is 105 cm⁻¹.", "The lowest optical vibration's kinetic energy is 73% Sr and 15% O, and the highest one's 78% O and 22% Se.", "The structure's symmetry forbids piezoelectricity.", "For comparison, the crystal was relaxed again and calculated wholly in PBEsol, with a U of 6.2 eV on Ni. Its volume there is 0.5% smaller. Its gap on the k-mesh is then 3.25 eV. That gives a mean electronic permittivity of 3.53 and a static one of 12.4, with the lowest vibration at 72 cm⁻¹. That relaxation, and any run in PBEsol with phonons or Berry phases, count in this record's times, but not in its values.", "The remaining notes are on the crystal's structure and ground state.", "The magnetic order is undecided, since the lowest states are too close to rank with confidence.", "The gap depends on the order: in r²SCAN+U and on the same k-points, another state, with opposed spins and no net moment, has a gap that is 0.06 eV wider."]}, "run_times": {"this_property": ["r²SCAN+U finite-difference Γ-point phonons with their ground state (12 atoms, 81 k-points, spin-polarised): 76 s on 16 vCPUs (AMD EPYC).", "r²SCAN+U single point with Berry-phase polarisation (12 atoms, 5×5×5 k-mesh, spin-polarised): 16 s on 4 vCPUs (AMD EPYC).", "r²SCAN+U single point with Berry-phase polarisation, 12 runs (12 atoms, 5×5×5 k-mesh, spin-polarised): 15 to 24 s each on 16 vCPUs (AMD EPYC), summing to 3.5 min.", "HSE06 single point (12 atoms, 25 k-points, spin-polarised): 14 s on 16 vCPUs (AMD EPYC).", "HSE06 DFPT permittivity and Born charges with their ground state (12 atoms, 25 k-points, further k-points of its own for the field's response, spin-polarised): 2.1 min on 16 vCPUs (AMD EPYC).", "PBEsol+U single point, 2 runs (12 atoms, spin-polarised): 9 s (81 k-points) and 18 s (256 k-points) on 4 vCPUs (AMD EPYC).", "PBEsol+U relaxation (12 atoms, 81 k-points, spin-polarised, 5 steps): 15 s on 4 vCPUs (AMD EPYC).", "PBEsol+U single point with band energies (12 atoms, 256 k-points, bands at 69 k-points, spin-polarised): 11 s on 16 vCPUs (AMD EPYC).", "PBEsol+U single point with band energies, 2 runs (12 atoms, 256 k-points, spin-polarised): 19 s (bands at 26 k-points) and 20 s (bands at 34 k-points) on 4 vCPUs (AMD EPYC).", "PBEsol+U DFPT Γ-point phonons, permittivity and Born charges with their ground state (12 atoms, 81 k-points, further k-points of its own for the field's response, spin-polarised): 43 s on 16 vCPUs (AMD EPYC).", "Together these used 2.3 vCPU-hours."]}}